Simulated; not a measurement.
{"formula": "BaTiIrO6", "space_group": "P312", "property": "relaxed structure and formation energy", "method": {"name": "r²SCAN", "program": "dft", "known_error": "On oxides and halides in our tests, it missed measured formation enthalpies by 0.07 eV per atom and volumes by 1% on average. Its competing phases and elements may have used any of our builds. Put on one zero, their energies agreed within 0.13 meV per atom in nine of ten, but about one magnetic run in fifty ended in another state."}, "notes": ["A learned potential took the relaxation's first steps, and DFT finished it. No distortion of lower symmetry was looked for, except any that an order of spins or orbitals brings, so the crystal may be unstable against one.", "The values with spin–orbit coupling rest on a further run, with no atom moved and the spins started along c. All the others leave it out.", "The hull is built from a list of measured and predicted phases of these elements, in the same method. Most of those were relaxed by a learned potential and then loosely by DFT, which in a few left the potential's cell as it was.", "In our tests the cohesive energies of 22 transition metals missed by 0.4 eV per atom on average, and a compound carries its elements' errors in proportion.", "Our list of phases has no other structure of this formula, so none was compared.", "Its gap is called direct or indirect in the zone of the magnetic cell, which is twice as large as the crystal's primitive cell and folds its bands.", "With spin–orbit coupling a gap in r²SCAN is usually too narrow, so it needn't be nearer the real one than the gap without.", "The magnetic orders were compared without spin–orbit coupling, which is strong on Ir, and can change which is lowest.", "r²SCAN can choose the wrong magnetic order, or give one to a crystal that really has none."], "caution": "Some of these results are doubtful; see the notes after them.", "structure": {"cell": {"a": 5.192, "c": 5.76}, "sites": [["Ba", "1a", 0, 0, 0], ["Ti", "1d", "1/3", "2/3", 0.5], ["Ir", "1f", "2/3", "1/3", 0.5], ["O", "6l", 0.3868, 0.0052, 0.6881]], "relaxed_in": "r²SCAN", "before_relaxation": {"source": "a calculated one from the Alexandria database", "space_group": "P312", "cell": {"a": 5.259, "c": 5.81}, "sites": [["Ba", "1a", 0, 0, 0], ["Ti", "1d", "1/3", "2/3", 0.5], ["Ir", "1f", "2/3", "1/3", 0.5], ["O", "6l", 0.387, 0.0041, 0.689]]}}, "values": {"formation_energy_eV_per_atom": -2.193, "energy_above_hull_meV_per_atom": 35, "cohesive_energy_eV_per_atom": 5.63, "band_gap_eV": 0.83, "gap_is_direct": false, "least_direct_gap_eV": 0.85, "density_g_per_cm3": 5.85, "volume_Å3_per_atom": 14.94, "magnetic_order": "antiferromagnetic", "net_moment_μB_per_formula_unit": 0.0, "formation_energy_with_spin_orbit_eV_per_atom": -2.203, "band_gap_with_spin_orbit_eV": 0.66, "dimensions_of_bonding": 3, "is_polar": false, "nearest_neighbours_Å": {"Ir–O": 1.93, "Ti–O": 1.96, "Ba–O": 2.68}, "neighbours": {"Ba": "6 O at 2.68 Å [BaO₆ octahedron, angles 80 to 101°]", "Ti": "6 O at 1.96 Å [TiO₆ octahedron, angles 78 to 98°]", "Ir": "6 O at 1.93 Å [IrO₆ octahedron, angles 80 to 98°]", "O": "1 Ir at 1.93 Å, 1 Ti at 1.96 Å (Ir–O–Ti 101°) and 1 Ba at 2.68 Å"}, "shortest_distances_of_other_pairs_Å": {"Ti–Ir": 3.0}, "lowest_mixture_of_other_formulas": [{"formula": "Ba4Ir6O19", "space_group": "I23", "share_of_atoms": 0.537, "formation_energy_eV_per_atom": -1.574, "structure_is_by_analogy": true}, {"formula": "Ba4Ti13O30", "space_group": "Cmce", "share_of_atoms": 0.387, "formation_energy_eV_per_atom": -3.389, "structure_is_from": "the Materials Project"}, {"formula": "O2", "space_group": "C2/m", "share_of_atoms": 0.056, "formation_energy_eV_per_atom": -0.028, "structure_is_from": "the Materials Project"}, {"formula": "BaTiO3", "space_group": "R3m", "share_of_atoms": 0.021, "formation_energy_eV_per_atom": -3.408, "structure_is_from": "the Materials Project"}], "energy_above_that_mixture_meV_per_atom": 35}, "notes_on_the_results": {"notes": ["Through its 6 O, Ba shares corners with 6 Ti and 6 Ir. Through its 6 O, Ti shares edges with 3 Ir, and corners with 6 Ba. Through its 6 O, Ir shares edges with 3 Ti, and corners with 6 Ba.", "The formation energy is relative to bcc Ba, ω-Ti (lower in r²SCAN than its usual form), fcc Ir and O₂ molecules.", "The magnetic order is undecided, since the states that were compared may fill their orbitals differently.", "Without a U, the gap in r²SCAN of a compound with moments on an open d shell can be several times too narrow."]}, "run_times": {"relaxation_and_ground_state": ["The learned potential PET-MAD, first guess at the structure, which DFT may not use (9 atoms): 14 s on 4 vCPUs (AMD EPYC).", "r²SCAN single point, 8 runs: from 9 s (9 atoms, 150 k-points, light settings) to 34 s (9 atoms, 8×8×8 k-mesh, spin-polarised) on 4 vCPUs (AMD EPYC), summing to 2.4 min.", "r²SCAN single point, 3 runs (18 atoms, spin-polarised): from 16 s (90 k-points, light settings) to 27 s (150 k-points) on 16 vCPUs (AMD EPYC), summing to 60 s.", "r²SCAN relaxation, 2 runs (spin-polarised, 5 steps): 14 s (9 atoms, 150 k-points) and 42 s (18 atoms, 72 k-points) on 16 vCPUs (AMD EPYC).", "r²SCAN single point with band energies, 4 runs (18 atoms, spin-polarised): from 16 s (48 k-points, bands at 15 k-points) to 65 s (150 k-points, bands at 176 k-points) on 16 vCPUs (AMD EPYC), summing to 2.2 min.", "r²SCAN+SOC single point with band energies, 2 runs (18 atoms, 48 k-points): 95 s (bands at 15 k-points) and 9.6 min (with a search for the band edges over many further k-points) on 16 vCPUs (AMD EPYC).", "Together these used 4.2 vCPU-hours."]}}